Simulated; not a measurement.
{"formula": "MnICl3", "space_group": "P2_1/c", "property": "relaxed structure and formation energy", "method": {"name": "r²SCAN+U+rVV10 (U = 1.7 eV on Mn)", "program": "dft", "known_error": "On oxides and halides with a U in our tests, it missed measured formation enthalpies by 0.03 eV per atom and volumes by 2% on average. Its competing phases and elements may have used any of our builds. Put on one zero, their energies agreed within 0.13 meV per atom in nine of ten, but about one magnetic run in fifty ended in another state."}, "notes": ["A learned potential took the relaxation's first steps, and DFT finished it. No distortion of lower symmetry was looked for, except any that an order of spins or orbitals brings, so the crystal may be unstable against one.", "The values with spin–orbit coupling rest on a further run, with no atom moved and the spins started along c. All the others leave it out.", "The hull is built from a list of measured and predicted phases of these elements, in the same method. Most of those were relaxed by a learned potential and then loosely by DFT, which in a few left the potential's cell as it was.", "The energies of the metals with a U, and of O₂, F₂ and Cl₂, each have a shift that is fitted to measured formation enthalpies.", "A label such as Cl1 counts that element's sites, in the structure's order.", "The formation energy is relative to Mn's fitted energy, solid I₂ and Cl₂'s fitted energy.", "Our list of phases has no other structure of this formula, so none was compared.", "r²SCAN+U+rVV10 can choose the wrong magnetic order, or give one to a crystal that really has none."], "caution": "Some of these results are doubtful; see the notes after them.", "values": {"formation_energy_eV_per_atom": -0.965, "energy_above_hull_meV_per_atom": 94, "band_gap_eV": 0.0, "states_at_fermi_level_per_eV_per_atom": 0.28, "unenhanced_sommerfeld_coefficient_mJ_per_K2_per_mol_of_atoms": 0.66, "density_g_per_cm3": 3.5, "volume_Å3_per_atom": 27.38, "magnetic_order": "antiferromagnetic", "kind_of_order_is_decided_in_this_method": false, "net_moment_μB_per_formula_unit": 0.0, "formation_energy_with_spin_orbit_eV_per_atom": -0.974, "band_gap_with_spin_orbit_eV": 0.0, "states_at_fermi_level_with_spin_orbit_per_eV_per_atom": 0.37, "dimensions_of_bonding": 2, "is_polar": false, "nearest_neighbours_Å": {"Mn–Cl": 2.26, "I–I": 2.67}, "neighbours": {"Mn": "6 Cl at 2.26 to 2.65 Å [MnCl₆ octahedron, uneven bonds, angles 83 to 96°]", "I": "1 I at 2.67 Å", "Cl1": "3 Mn (1 at 2.35 and 2 at 2.65 Å)", "Cl2": "2 Mn at 2.36 and 2.39 Å (97° apart)", "Cl3": "1 Mn at 2.26 Å"}, "shortest_distances_of_other_pairs_Å": {"Mn–Mn": 3.54}, "lowest_mixture_of_other_formulas": [{"formula": "MnCl2", "space_group": "R-3m", "share_of_atoms": 0.6, "formation_energy_eV_per_atom": -1.635, "structure_is_from": "the Materials Project"}, {"formula": "ICl", "space_group": "P2_1/c", "share_of_atoms": 0.4, "formation_energy_eV_per_atom": -0.195, "structure_is_from": "the Materials Project"}], "energy_above_that_mixture_meV_per_atom": 94}, "structure": {"cell": {"a": 10.352, "b": 6.024, "c": 9.507, "beta": 112.55}, "sites": [["Mn", "4e", 0.0626, 0.2445, 0.1084], ["I", "4e", 0.4332, 0.6826, 0.9292], ["Cl", "4e", 0.0602, 0.4438, 0.859], ["Cl", "4e", 0.1562, 0.5773, 0.542], ["Cl", "4e", 0.278, 0.1192, 0.7425]], "relaxed_in": "r²SCAN+U+rVV10 (U = 1.7 eV on Mn)", "before_relaxation": {"source": "a calculated one from the Alexandria database", "space_group": "P2_1/c", "cell": {"a": 11.5, "b": 5.701, "c": 11.199, "beta": 106.4}, "sites": [["Mn", "4e", 0.0393, 0.1957, 0.125], ["I", "4e", 0.4841, 0.7498, 0.9636], ["Cl", "4e", 0.0887, 0.551, 0.8171], ["Cl", "4e", 0.1346, 0.5171, 0.5017], ["Cl", "4e", 0.2, 0.0883, 0.6913]]}}, "notes_on_the_results": {"notes": ["The states at the Fermi level are averaged over about 0.1 eV. Its bands overlap so little that this average may be what gives it most of them, so they and the Sommerfeld coefficient are only rough.", "The crystal's relaxation moved far from the starting structure.", "Through its 6 Cl, Mn shares edges with 2 Mn, and corners with 4 Mn (Mn–Cl–Mn 128 to 131°). That count leaves out I.", "The strongest bonds, judged by their lengths, form layers and separate I₂ groups, and the shortest contact between those is I–Cl at 3.23 Å.", "The magnetic order is undecided, since the lowest states are too close to rank with confidence.", "Occupations of the d shells' natural orbitals, out of 1 for each spin, with U = 1.7 eV on Mn: Mn, majority 1.00 × 3, 0.99, 0.73 and minority 0.21, 0.11, 0.06, 0.05, 0.04.", "The electrons with a U may settle in several states, and this is the lowest that a search found in this cell.", "It has no gap, as the valence and conduction bands overlap, by at least 0.12 eV.", "With spin–orbit coupling it has no gap, as the valence and conduction bands overlap by at least 0.12 eV. Without it there is none, as they overlap by at least 0.12 eV. The two overlaps come from different k-points, so a change in them needn't all be the coupling's.", "The crystal comes out as a metal with its U, which suits insulators: a U favours moments, and an order of charges or orbitals that would open a gap can be missed."]}, "run_times": {"relaxation_and_ground_state": ["The learned potential PET-OMat, first guess at the structure, which DFT may not use (20 atoms): 9 s on 4 vCPUs (AMD EPYC).", "r²SCAN+U+rVV10 single point, 26 runs (spin-polarised): from 11 s (20 atoms, 12 k-points, light settings) to 54 s (40 atoms, 24 k-points, light settings) on 16 vCPUs (Intel Xeon), summing to 10 min.", "r²SCAN+U+rVV10 search for the lowest filling of the orbitals (20 atoms, 9 k-points, spin-polarised, light settings): 2.7 min on 4 vCPUs (Intel Xeon).", "r²SCAN+U+rVV10 search for the lowest filling of the orbitals (20 atoms, 9 k-points, spin-polarised, light settings): 21 s on 16 vCPUs (Intel Xeon).", "r²SCAN+U+rVV10 relaxation, 7 runs (20 atoms, spin-polarised): from 52 s (168 k-points, 2 steps) to 6.2 min (72 k-points, 15 steps) on 16 vCPUs (Intel Xeon), summing to 17 min.", "r²SCAN+U+rVV10 single point with band energies, 3 runs (20 atoms, 168 k-points, spin-polarised): from 2.2 min (bands at 67 k-points) to 7.4 min (bands at 226 k-points) on 16 vCPUs (Intel Xeon), summing to 12 min.", "r²SCAN+U+rVV10 single point with density of states (20 atoms, 45 k-points, 360-point k-mesh for the density of states, spin-polarised): 77 s on 16 vCPUs (Intel Xeon).", "r²SCAN+U+rVV10+SOC single point with density of states (20 atoms, 45 k-points, 360-point k-mesh for the density of states): 2.2 min on 16 vCPUs (Intel Xeon).", "r²SCAN+U+rVV10+SOC single point with band energies (20 atoms, 45 k-points, bands at 19 k-points): 2.5 min on 16 vCPUs (Intel Xeon).", "Together these used 12 vCPU-hours."]}}